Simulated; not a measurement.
{"formula": "LaMg7Cu5", "space_group": "Imm2", "property": "plasma frequency and Fermi velocity", "method": {"name": "r²SCAN", "program": "The DFT code and BoltzTraP2 26.3.1", "known_error": "In our tests on 28 metals, its plasma frequencies missed the measured ones by 13% in the median and were mostly too high, most of all in the magnets Fe and FeSn, at 1.7 and 2.6 times the measured."}, "notes": ["BoltzTraP2 interpolated the bands from 7480 irreducible k-points. The sums over the Fermi surface are at 300 K, without spin–orbit coupling. The plasma frequency is Drude's, unscreened. All electrons are taken to have one mean free path λ, which isn't calculated. Correlations that make electrons heavier are left out."], "structure": {"cell": {"a": 5.256, "b": 9.432, "c": 9.459}, "sites": [["La", "2a", 0, 0, 0], ["Mg", "2a", 0, 0, 0.3304], ["Mg", "2a", 0, 0, 0.6433], ["Mg", "2b", 0, 0.5, 0.259], ["Mg", "4d", 0, 0.2917, 0.4889], ["Mg", "4d", 0, 0.3472, 0.9682], ["Cu", "2b", 0, 0.5, 0.706], ["Cu", "8e", 0.2484, 0.2442, 0.2308]], "relaxed_in": "r²SCAN", "starting_structure": "a calculated one from the Alexandria database"}, "values": {"plasma_frequency_eV": 3.65, "rms_fermi_velocity_1e5_m_per_s": 4.33, "resistivity_times_mean_free_path_1e-16_ohm_m2": 17.3, "lowest_plasma_frequency_eV": 3.42, "highest_plasma_frequency_eV": 3.93, "resistivity_times_mean_free_path_along_best_axis_1e-16_ohm_m2": 15.5, "resistivity_times_mean_free_path_along_worst_axis_1e-16_ohm_m2": 18.9}, "ground_state": {"method": "r²SCAN", "program": "dft", "energy_above_hull_meV_per_atom": 49, "magnetic_order": "none"}, "notes_on_the_results": {"notes": ["The plasma frequency is 3.93 eV along a, 3.59 along b and 3.42 along c, with a root mean square of 3.65. On their own k-mesh, these sums have 0.49 states per eV and atom at the Fermi level.", "The resistivity times λ is 15.5 × 10⁻¹⁶ Ω m² along a, 17.8 along b and 18.9 along c, with a harmonic mean of 17.3."]}, "run_times": {"this_property": ["r²SCAN single point with band energies, 20 runs (13 atoms, 180 k-points): from 14 s (bands at 59 k-points) to 69 s (bands at 1,069 k-points) on 16 vCPUs (AMD EPYC), summing to 15 min.", "BoltzTraP2, band interpolation and Boltzmann transport, 5 runs (13 atoms, 7 bands): from 4 s (59 irreducible k-points) to 37 s (2,702 irreducible k-points) on 4 vCPUs (AMD EPYC), summing to 61 s.", "BoltzTraP2, band interpolation and Boltzmann transport (13 atoms, 7 bands, 7,480 irreducible k-points): 2.8 min on 32 vCPUs (Intel Xeon).", "Together these used 5.6 vCPU-hours."]}}